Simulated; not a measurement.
{"formula": "CaIn6Ga2", "space_group": "C2/m", "property": "orbital make-up of the electronic states", "method": {"name": "r²SCAN, with Löwdin's projections of the states", "program": "our DFT code", "known_error": "In our tests on 61 crystals, our DFT code and VASP agreed within 0.05 eV on a centre and 1 point on a share nine times in ten, but another choice of orbitals often changes a share by 10 to 60% of itself, and typically moves a centre by 0.1 eV, or by 0.3 for an early metal's d and 0.7 for a metal's p."}, "notes": ["Our DFT code projects the states on free atoms' orbitals, made orthogonal by Löwdin's method, and our own script averages over energy, so counts and shares are approximate.", "A shell's centre is the mean energy of the middle 80% of its filled states, over all its element's atoms, and its marks are the means around their 10% and 90% points. Its count includes its share of the bonds, so a formally empty shell has one too.", "Energies are from the Fermi level, and states are counted down to −17 eV. A shell may have gaps between its marks, so its centre is a mean and needn't be a level. Weight in a distant band can pull a mark far out, and the centre too.", "Densities of states are of both spins, and are converged to about 5%, except beside narrow peaks and in dips. Those at the Fermi level are averaged over about 0.1 eV, so beside a steep edge they take in its tail.", "The rest of the states lies in shells that aren't named, such as most elements' outer s, or in no orbital, as between the atoms. Most metals' empty p shells aren't projected on, so their neighbours' counts and shares take in part of that weight.", "The empty d shell of Ca is projected on for the shares, and not for the counts.", "The d shell of Ca is wide enough to take in part of the neighbours' states, so its weight at the Fermi level can be too high.", "These states are calculated without spin–orbit coupling, which would split In 5p."], "caution": "The crystal's structure or ground state is in some doubt; see the notes after the results.", "values": {"filled_shells": {"In 5s": {"electrons_per_atom": 1.3, "centre_eV": -4.86, "lower_mark_eV": -8.5, "upper_mark_eV": -1.2}, "In 5p": {"electrons_per_atom": 1.8, "centre_eV": -3.37, "lower_mark_eV": -7.9, "upper_mark_eV": -0.6}, "Ga 4s": {"electrons_per_atom": 1.3, "centre_eV": -5.73, "lower_mark_eV": -8.7, "upper_mark_eV": -1.7}, "Ga 4p": {"electrons_per_atom": 2.2, "centre_eV": -2.99, "lower_mark_eV": -6.9, "upper_mark_eV": -0.5}}, "states_at_the_fermi_level_per_eV_per_atom": 0.37, "mean_states_per_eV_per_atom_in_ranges_from_the_fermi_level": {"−1.5 to 0 eV": 0.44, "−0.3 to 0 eV": 0.42, "0 to 0.3 eV": 0.39, "0 to 1.5 eV": 0.45}, "shares_at_the_fermi_level_percent": {"In 5p": 47, "Ga 4p": 18, "In 5s": 18, "Ca 3d": 9, "Ga 4s": 4, "the rest": 3}, "states_at_the_fermi_level_per_eV_per_atom_of_its_element": {"Ca 3d": 0.29, "In 5s": 0.099, "In 5p": 0.26, "Ga 4s": 0.07, "Ga 4p": 0.3}}, "structure": {"cell": {"a": 9.87, "b": 4.564, "c": 9.914, "beta": 89.98}, "sites": [["Ca", "2a", 0, 0, 0], ["In", "4i", -0.0487, 0, 0.3308], ["In", "4i", 0.3065, 0, 0.1447], ["In", "4i", 0.3471, 0, 0.5399], ["Ga", "4i", 0.3677, 0, 0.8238]], "relaxed_in": "r²SCAN", "starting_structure": "a calculated one from the Alexandria database"}, "ground_state": {"method": "r²SCAN", "program": "our DFT code", "energy_above_hull_meV_per_atom": 95, "magnetic_order": "none"}, "notes_on_the_results": {"notes": ["Within 1.5 eV of the Fermi level the density of states, per eV and atom and averaged over about 0.1 eV, is highest (0.49) at +1.25 eV. Within 1.5 eV of the Fermi level it is lowest (0.37) at the Fermi level.", "The remaining notes are on the crystal's structure and ground state.", "The crystal's relaxation moved far from the starting structure."]}, "run_times": {"this_property": ["Our DFT code, r²SCAN single point with density of states, 2 runs (9 atoms, 324 k-points, 1,792-point k-mesh for the density of states): 35 to 42 s each on 16 vCPUs (AMD EPYC).", "Of these, the runs added for the analysis of the shells (methods run: r²SCAN) used 11 vCPU-minutes.", "Of these, the runs added for the analysis of the Fermi level (methods run: r²SCAN) used 9.3 vCPU-minutes.", "A calculation may also rest on runs that weren't added for it."]}}